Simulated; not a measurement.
{"material": "amorphous Al₈₀Y₂₀ oxide", "family": "silicate glasses and oxynitrides", "design": {"base": "Al", "second": "Y", "second_percent": 20, "third": null, "third_percent": 0, "fourth": null, "fourth_percent": 0, "nitrogen": 0}, "nominal_atomic_percent": {"Al": 32.0, "O": 60.0, "Y": 8.0}, "method": "One cell of this glass, which learned potentials quenched from the melt and DFT then relaxed. One cell's values scatter about the glass's. Springs kept the hot anions from pairing. So fast a quench leaves more disorder than a real glass has, and the composition may really crystallise or unmix. VASP then calculated the cells in r²SCAN+rVV10 at one k-point, without spin. A cell counts as relaxed if no force is over 0.15 eV/Å. A learned potential proposes how the ions follow a strain or a field, and directions in which it slides are pinned. That can leave one cell's modulus a fifth too high. The moduli are Voigt's averages, an upper bound. Neighbours are counted within 1.32 times the cation's usual distance to its three nearest anions, and their means are over the cations. The mean bond length averages each kind of bond's median. The formation energy is from the elements' crystals and molecules, whose runs had their own cutoff and k-meshes, with no correction. The electrons' responses are plain r²SCAN's. The spectrum is of independent electrons on a finer mesh, with the empty bands raised by HSE06's shift. Tauc's line is fitted where α is 30,000 to 200,000 per cm, and no gap is given where it ends well below the cells' lowest transitions. The index is at 633 nm, from ε∞ in a finite field, with that spectrum's dispersion.", "check_against_measurements": {"summary": "Against measurements on dense films and bulk glasses of oxides and oxynitrides, this method's mean error, and its root-mean-square error in a change, were: density 1% low and 5% (45 cases); Young's modulus 18% low and 21% (29 cases); index 1% high and 3% (34 cases); dielectric constant κ 3% low and 37% (76 cases); Tauc gap 13% low and 23% (31 cases, and 1 with no value). Over amorphous materials of all sorts, they were 1% high and 2% for 50 bond lengths, and 1% high and 13% for 53 coordination numbers. No formation energy or thermal conductivity was compared.", "properties": {"density": {"bar": "met", "least_change_taken_as_resolved": "12%"}, "Young's modulus": {"bar": "missed, with an error in a change of 21% (23% among films), against a bar of 11% and 64% for predicting no change", "least_change_taken_as_resolved": "26%"}, "refractive index": {"bar": "missed, with an error in a change of 4.1% among films, against a bar of 3.5% and 19% for predicting no change", "least_change_taken_as_resolved": "7%"}, "dielectric constant κ": {"bar": "missed, with an error in a change of 37% (45% among films), against a bar of 15% and 90% for predicting no change", "least_change_taken_as_resolved": "57%"}, "Tauc gap": {"bar": "missed, with an error in a change of 23%, against a bar of 9% and 39% for predicting no change", "least_change_taken_as_resolved": "26%"}, "mean bond length": {"bar": "missed, with an error in a change of 2.7% among films, against a bar of 2% and 22% for predicting no change", "least_change_taken_as_resolved": "4%"}, "mean coordination number": {"bar": "missed, with an error in a change of 13% (15% among films), against a bar of 10% and 69% for predicting no change", "least_change_taken_as_resolved": "17%"}}}, "atoms_in_the_cell": {"Al": 32, "O": 60, "Y": 8}, "density_g_per_cm3": 3.629, "youngs_modulus_gpa": 127.779, "mean_coordination": 4.825, "mean_bond_length_angstrom": 1.944, "formation_energy_ev_per_atom": -3.331, "static_dielectric_constant": 10.281, "refractive_index": 1.746, "tauc_gap_ev": 5.655, "bulk_modulus_gpa": 93.329, "shear_modulus_gpa": 50.235, "electronic_dielectric_constant": 2.993, "hse06_gap_between_levels_at_gamma_ev": 5.041, "failures": [], "structure_from_the_learned_potential": {"cubic_cell_side_angstrom": 10.509, "positions_angstrom": {"Al": [[5.37, 8.876, 8.196], [4.449, 9.573, 0.587], [3.468, 6.621, 0.893], [7.174, 4.932, 4.48], [10.068, 5.453, 7.431], [7.051, 2.811, 1.99], [8.388, 9.845, 4.92], [1.173, 4.034, 9.61], [6.165, 4.888, 0.211], [2.559, 4.359, 6.762], [8.431, 5.665, 2.25], [1.221, 1.147, 8.477], [1.4, 5.337, 1.89], [1.106, 7.118, 9.476], [7.732, 0.355, 7.791], [5.362, 6.296, 5.86], [0.415, 2.9, 3.727], [2.18, 8.749, 4.125], [0.014, 8.088, 6.464], [7.595, 7.358, 6.821], [10.21, 9.926, 9.794], [6.71, 1.645, 4.975], [1.229, 5.874, 4.772], [3.845, 5.878, 8.73], [4.019, 1.737, 6.716], [0.461, 0.43, 2.8], [2.693, 8.955, 8.321], [1.298, 0.539, 5.818], [5.069, 9.477, 5.73], [9.94, 1.907, 0.568], [10.004, 2.918, 6.426], [8.577, 3.265, 9.174]], "O": [[2.656, 4.661, 8.487], [5.716, 3.406, 1.019], [3.973, 8.767, 7.046], [10.309, 8.151, 10.182], [5.449, 5.636, 4.216], [3.21, 5.615, 2.305], [2.794, 5.667, 5.553], [10.119, 10.422, 1.105], [5.06, 0.876, 5.408], [7.266, 4.476, 9.432], [7.907, 6.461, 3.719], [1.24, 1.358, 4.276], [4.804, 5.541, 7.328], [4.858, 2.438, 8.029], [2.964, 7.32, 9.232], [7.757, 4.134, 2.879], [4.38, 7.989, 1.385], [10.507, 6.393, 5.897], [7.987, 0.779, 5.908], [7.121, 5.71, 6.174], [9.969, 3.497, 10.211], [0.807, 4.111, 6.685], [10.117, 5.84, 1.905], [1.87, 4.12, 0.71], [1.478, 10.029, 9.15], [1.674, 6.836, 0.761], [9.579, 3.068, 4.776], [0.389, 5.571, 9.023], [0.222, 2.117, 2.156], [6.613, 3.352, 5.298], [8.823, 8.611, 6.089], [1.969, 2.437, 9.314], [8.557, 9.705, 8.946], [7.136, 6.09, 1.051], [1.253, 4.465, 3.603], [1.093, 9.296, 5.513], [1.116, 7.987, 7.818], [10.182, 1.172, 9.462], [4.298, 9.487, 9.392], [3.686, 2.514, 2.702], [3.892, 9.201, 4.328], [6.914, 9.573, 3.996], [6.607, 1.593, 3.194], [6.016, 7.914, 5.76], [7.66, 1.98, 8.399], [6.225, 10.068, 7.295], [1.617, 9.636, 2.725], [0.174, 1.348, 6.925], [8.274, 8.294, 1.58], [3.569, 0.501, 1.028], [1.367, 7.246, 3.692], [6.531, 7.6, 8.396], [8.188, 1.938, 0.974], [3.356, 3.109, 5.835], [9.525, 10.213, 3.63], [8.955, 6.806, 7.867], [4.594, 5.604, 10.305], [9.024, 3.935, 7.528], [2.6, 0.699, 7.022], [5.892, 9.937, 1.522]], "Y": [[0.036, 8.109, 1.933], [8.178, 7.511, 9.855], [4.463, 0.578, 3.041], [6.289, 7.763, 2.825], [6.394, 3.784, 7.482], [7.921, 10.43, 1.976], [3.538, 2.605, 0.474], [3.743, 4.252, 3.876]]}}, "structure_relaxed_by_dft": {"cubic_cell_side_angstrom": 10.507, "positions_angstrom": {"Al": [[5.376, 8.878, 8.189], [4.447, 9.574, 0.586], [3.467, 6.62, 0.884], [7.173, 4.939, 4.483], [10.065, 5.443, 7.428], [7.055, 2.813, 2.0], [8.386, 9.854, 4.926], [1.174, 4.029, 9.596], [6.156, 4.892, 0.22], [2.542, 4.345, 6.765], [8.425, 5.675, 2.256], [1.232, 1.135, 8.474], [1.398, 5.342, 1.886], [1.105, 7.114, 9.473], [7.734, 0.358, 7.792], [5.373, 6.305, 5.861], [0.421, 2.897, 3.722], [2.191, 8.738, 4.117], [0.019, 8.077, 6.464], [7.603, 7.364, 6.818], [10.21, 9.918, 9.787], [6.696, 1.648, 4.974], [1.222, 5.873, 4.76], [3.846, 5.872, 8.723], [4.009, 1.732, 6.716], [0.461, 0.427, 2.798], [2.7, 8.94, 8.31], [1.29, 0.527, 5.818], [5.095, 9.477, 5.713], [9.943, 1.904, 0.566], [9.984, 2.902, 6.431], [8.563, 3.27, 9.173]], "O": [[2.658, 4.658, 8.484], [5.717, 3.411, 1.033], [3.984, 8.766, 7.034], [10.308, 8.146, 10.177], [5.447, 5.652, 4.216], [3.213, 5.612, 2.299], [2.769, 5.653, 5.56], [10.12, 10.416, 1.104], [5.055, 0.875, 5.415], [7.259, 4.48, 9.441], [7.903, 6.472, 3.724], [1.235, 1.351, 4.278], [4.806, 5.548, 7.321], [4.857, 2.438, 8.024], [2.965, 7.308, 9.237], [7.748, 4.145, 2.885], [4.383, 7.986, 1.375], [10.502, 6.381, 5.892], [7.983, 0.794, 5.91], [7.128, 5.712, 6.173], [9.968, 3.49, 10.19], [0.792, 4.087, 6.719], [10.11, 5.843, 1.905], [1.861, 4.128, 0.703], [1.486, 10.01, 9.141], [1.673, 6.839, 0.758], [9.581, 3.071, 4.775], [0.388, 5.568, 9.02], [0.233, 2.113, 2.152], [6.581, 3.358, 5.29], [8.831, 8.611, 6.084], [1.973, 2.433, 9.308], [8.563, 9.702, 8.936], [7.124, 6.092, 1.062], [1.245, 4.469, 3.597], [1.098, 9.282, 5.506], [1.131, 7.973, 7.809], [10.199, 1.164, 9.467], [4.297, 9.475, 9.386], [3.673, 2.518, 2.706], [3.903, 9.193, 4.321], [6.894, 9.592, 4.021], [6.608, 1.595, 3.196], [6.039, 7.916, 5.762], [7.653, 1.977, 8.41], [6.234, 10.066, 7.285], [1.621, 9.631, 2.723], [0.166, 1.333, 6.927], [8.274, 8.293, 1.581], [3.57, 0.51, 1.016], [1.367, 7.24, 3.681], [6.542, 7.605, 8.395], [8.191, 1.947, 0.978], [3.338, 3.097, 5.832], [9.518, 10.217, 3.63], [8.963, 6.805, 7.86], [4.591, 5.597, 10.301], [8.999, 3.934, 7.52], [2.59, 0.696, 7.027], [5.885, 9.936, 1.532]], "Y": [[0.037, 8.113, 1.929], [8.185, 7.494, 9.858], [4.454, 0.582, 3.031], [6.274, 7.776, 2.833], [6.389, 3.791, 7.482], [7.916, 10.428, 1.973], [3.535, 2.615, 0.475], [3.747, 4.258, 3.878]]}}, "run_times": ["melt and quench on the learned potential PET-MAD-S 1.6, 4 runs (100 atoms): 3,177 to 3,321 s each on 4 vCPUs (Intel Xeon).", "r²SCAN+rVV10 relaxation in VASP, 6 runs (100 atoms): 208 to 643 s each on 16 vCPUs (AMD EPYC, Intel Xeon).", "r²SCAN response to a field in VASP, 4 runs (100 atoms): 685 to 1,475 s each on 16 vCPUs (AMD EPYC, Intel Xeon).", "r²SCAN+rVV10 force constants in VASP, 4 runs (100 atoms): 391 to 611 s each on 16 vCPUs (AMD EPYC, Intel Xeon).", "r²SCAN+rVV10 elastic constants in VASP, 6 runs (100 atoms): 559 to 1,022 s each on 16 vCPUs (AMD EPYC, Intel Xeon).", "HSE06 levels in VASP, 4 runs (100 atoms): 124 to 219 s each on 16 vCPUs (AMD EPYC).", "r²SCAN optical spectrum in VASP, 4 runs (100 atoms): 407 to 568 s each on 16 vCPUs (AMD EPYC, Intel Xeon).", "melt and quench on the learned potential PET-MAD-S 1.6 (with VASP's single points, to correct its pressure), 2 runs (100 atoms): 5,497 to 6,257 s each on 4 vCPUs (AMD EPYC)."]}